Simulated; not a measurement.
{"film": "amorphous In–Ga–Zn oxide (In:Ga:Zn = 1:1:4)", "defect": "one added H", "series": "Added H atoms in amorphous In–Ga–Zn oxide (In:Ga:Zn = 1:1:4), from site to site", "method": "Plane-wave PAW DFT in our DFT code, at the one k-point (¼, ¼, ¼) and at the film's own fixed lattice. r²SCAN found the structures, with the middle of a smooth cutoff at 330 eV in the searches and then at 540 eV. HSE06, DD-PBE0 and HISS are single points at those structures, at 510 eV. DD-PBE0 has 1/ε∞ = 0.272 of exact exchange, by the film's calculated ε∞, and HISS is a double range-separated hybrid. An even number of electrons was relaxed without spin, and then tested for a lower magnetic state in r²SCAN, but in the hybrids only at saddles with a narrow gap. \"HSE06, relaxed\" is no single point, but has each structure converged again in HSE06. At each charge DFT relaxed starting structures about the site, and for a full shell that stayed there a learned potential proposed more. The lowest form at the site was taken, which needn't be the lowest in the cell. Where hops were searched, it then settled, step by step, into any lower minimum that it reaches with its electrons kept, either over less than 0.2 eV or, if that minimum is no hop away, by a way no higher than its lowest hop. Values are for the settled form unless they say otherwise. H was searched throughout one sphere, of radius 3.5 Å about an O, so its forms lie at different places. At +1 it's a hydroxyl. At −1 it was searched as H⁻ on metal, and separately as a hydroxyl beside two electrons that metals trap within 4.2 Å of the H, and a level takes the lower of those in each method unless it says otherwise. That second search mostly began by drawing two metals together as the O between them made way. It had no learned potential, hops or settling, so how fast its form arises is unknown, and charge 0 wasn't started from it. A formation energy has the Fermi level at the conduction edge, counts O from ½O₂ and H from ½H₂ at rest, and has Kumagai and Oba's correction for a charge's images. A level (q/q′) is the Fermi level at which those charges tie. Levels are counted from the same method's conduction edge in the perfect cell, with its atoms at rest, so a negative one is in the gap and a positive one in the band. That edge is at Γ, from a 2×2×2 mesh. Electrons that spread over more than a quarter of the atoms are the band's, and give no value. Atoms' shares and charges, lengths and harmonic wavenumbers are r²SCAN's. A free energy adds the ideal gas and three modes for each atom that comes or goes, and no other change in the film's vibrations or edges. To see whether the glass itself had relaxed, each full shell's form was undone, with any missing O put back in the best of up to 25 holes. A form one hop away wasn't, and may include such a gain. It's the end of one of the lowest few hops, and others may end lower. In, Ga and Zn count as bonded to O within 2.65, 2.35 and 2.5 Å, and to H within 2.45, 2.2 and 2.25. A bond to O is broken or made if it passes that by 0.15 Å on both sides. Coordinates are in Å from the O, the vacant site, the H or the middle of two H.", "film's_making": "The film is modelled by 6 cubic, periodic and stoichiometric cells of 156 atoms, with no surface and no hydrogen of their own. A learned potential cooled each from a melt, at 10 K/ps from 1,900 to 700 K, at no pressure. 2 more of this film's cells were dropped for beginning to crystallise. r²SCAN relaxed the cells to zero pressure, though a cube keeps a shear stress of about 1 GPa, and aged them: it put a vacancy (neutral, and +2) or a proton at each O, or a hydride beside each metal atom, relaxed, undid that and relaxed again, and kept any form that was over 0.04 eV lower with no O–O or metal–metal bond. A wider search can still find lower ones. A sputtered or ALD film isn't made so, and its structure may differ.", "known_errors": "At 34 sites r²SCAN's search was repeated with twice the effort and another seed. Of their 60 forms, 49 kept their energy within 0.05 eV. Seven came out lower, by up to 0.4 eV (about 30% of r²SCAN's gap), and four higher, by up to 0.75. Forms in five compositions were relaxed again in cells eight times as large, in r²SCAN at the lower cutoff and with no new search. Some bare vacancies then gave their electrons to the band, and fell by 0.4 to 1.5 eV (30% of r²SCAN's gap or more), so the small cell can hold forms that a film wouldn't. They were all three neutral ones whose filled level lay within 0.3 eV of the conduction edge, three of 13 from there to 0.7, and seven of nine at +1 within 0.6, but none of 13 deeper forms. With electrons kept at the defect, 39 levels moved by 0.05 eV (root mean square; 4% of that gap), and 81 formation energies by 0.06, but 20 others, in which more than five atoms move over 0.5 Å, by 0.18 (15%). At the same structures, 16 r²SCAN levels differed in VASP by 0.04 eV, and 40 formation energies by 0.07 (root mean squares; 3 and 5% of the gap). From each method's conduction edge, 29 levels lay on average 0.57 eV higher in r²SCAN than in the RPA with G₀W₀'s edge, and 0.40 higher in HSE06 (19 and 14% of G₀W₀'s gap). DD-PBE0's and HISS's differed from the RPA's by 2 and 5% of it (root mean squares), though their gaps are 17% wider. Those tests were made before the hydroxyl was searched at −1. With about twice the starts its energy stayed within 0.05 eV at 17 of 24 sites, fell at six, by up to 0.3 eV (about 25% of r²SCAN's gap), and rose at one, by 0.4. A site then also starts from the whole cell's other minima, which lowered about one in eight, by a median of 0.3 eV and up to 1.2. Others may be missed by as much. In cells eight times as large, 20 forms with two electrons trapped beside one H were relaxed again too. Five of the nine whose filled level lay over r²SCAN's conduction edge or within 0.3 eV of it gave them to the band, but none of 11 deeper ones. With their electrons kept, their levels moved by 0.05 eV (root mean square; 3% of r²SCAN's gap). With the hydroxyl, 13 r²SCAN levels differed in VASP by 0.02 eV (2% of the gap), and 11 lay on average 0.57 eV over the RPA's, HSE06's 0.36 over, DD-PBE0's 0.04 under and HISS's 0.06 over (19, 12, 1 and 2% of G₀W₀'s gap). The correction for images puts its whole charge at the H, which by a model of two point charges lowers its level by about 0.02 eV.", "lab_check": "We found no measured thermodynamic level or formation energy of this defect in an amorphous film, so those and their trends with composition are unchecked. r²SCAN and HSE06 make H a shallow donor in crystalline ZnO, In₂O₃ and β-Ga₂O₃, as H or muonium is observed to be, while DD-PBE0 and HISS put its (+1/−1) level 0.3 eV under β-Ga₂O₃'s conduction edge. In dense amorphous InGaZnO₄ each method makes the lowest H⁺ stabler than the lowest H⁻ up to the conduction edge, in all eight cells, and in HSE06 no neutral atom was stable at any of 58 sites, as measured carriers and muons imply. A hydroxyl beside two trapped electrons, which was searched after that check, is stabler than the cell's lowest H⁺ at the edge in one of them in DD-PBE0 and HISS, and in none in r²SCAN or HSE06. With no bar set, H⁻'s filled level there (at the 50 or so sites where it stood out from the valence band) was on average 27% shallower in HSE06 than a measured state that grows with H but may be OH's, and 3 to 6% deeper in HISS and DD-PBE0. Five of hydrogen's harmonic wavenumbers in crystalline ZnO and In₂O₃ were 5.3% from measured ones in r²SCAN (root mean square, with the stretches' anharmonicity taken out), which just misses our bar of 5%. HSE06's gap of amorphous InGaZnO₄ is 21% under measured ones, and DD-PBE0's and HISS's are 8 to 9% over.", "cell": {"atoms": "In12 Ga12 Zn48 O84", "side_Å": 12.52, "film's_density_g/cm³": 5.7}, "site": "cell 4, site 133, an O that was chosen at random, apart from its cell's others", "cell's_gap_eV": {"r²SCAN": 1.25, "HSE06": 2.41, "DD-PBE0": 3.32, "HISS": 3.31, "HSE06, relaxed": 2.46}, "calculated_static_permittivity_in_the_correction": 12.2, "charges": [{"charge": "+1", "starting_structures": "53, of which 11 went to another place or bonding", "hydrogen_is": "a hydroxyl", "hydrogen": [{"nearest_O_Å": 1.002, "next_O_Å": 1.64, "between_those_O_Å": 2.64, "nearest_O's_metals": "Zn at 2.00 Å (4 O), Zn at 2.03 Å (4 O), Zn at 2.08 Å (6 O)", "Bader_charge_e": 0.62}], "from_the_chosen_site_Å": 2.91, "film's_change": {"furthest_move": "Zn by 0.59 Å", "move_over_0.5_Å": "2 Zn and 3 O", "bonds_broken": "1 In–O and 2 Zn–O", "bonds_made": "1 Zn–O"}, "atoms_within_3.5_Å_xyz": "H 0.00 0.00 0.00; O 0.65 -0.57 -0.51; O -1.03 0.83 0.97; Zn 2.33 0.05 0.44; Zn -1.29 1.92 -0.62; Zn -0.44 -2.33 -0.70; O 1.61 1.81 0.93; Zn 0.97 -0.41 -2.47; Zn -2.43 -0.45 1.32; O -2.12 -2.06 0.37; In -0.05 1.37 2.74; O -0.71 -1.34 -2.81; O -1.91 1.37 -2.45; In 1.99 2.56 -1.15; In 1.12 -2.19 2.42; O 2.80 -1.42 1.47", "H's_wavenumbers_cm⁻¹": [2967, 1097, 1045], "formation_energy_eV": {"r²SCAN": -0.98, "HSE06": -0.81, "DD-PBE0": -0.43, "HISS": -0.51, "HSE06, relaxed": -0.79}, "of_which_the_images'_correction_in_r²SCAN_eV": 0.09}, {"charge": "0", "searched_without": "any start from the hydroxyl beside trapped electrons, which with one electron may be a form too, and the lowest", "starting_structures": "2, of which 1 trapped their charge elsewhere in the film and 1 gave electrons to the conduction band", "no_form": "r²SCAN found none here, and the hybrids weren't tried."}, {"charge": "−1", "searched_as": "H⁻ on metal", "starting_structures": "45, of which 4 went to another place or bonding and 6 gave electrons to the conduction band", "hydrogen_is": "H on metal", "hydrogen": [{"nearest_O_Å": 2.545, "its_metals": "Zn at 1.65 Å (3 O), In at 2.04 Å (5 O)", "Bader_charge_e": -0.45}], "from_the_chosen_site_Å": 3.47, "film's_change": {"furthest_move": "Zn by 1.08 Å", "move_over_0.5_Å": "2 Zn and 1 O", "bonds_broken": "4 Zn–O", "bonds_made": "3 Zn–O"}, "atoms_within_3.5_Å_xyz": "H 0.00 0.00 0.00; Zn 1.17 0.83 -0.82; In -0.86 -1.74 -0.64; Zn -2.01 0.95 1.02; O -0.57 -0.46 -2.44; O 1.93 1.64 0.81; O -0.08 -2.44 1.30; O -2.69 -0.67 0.17; O -2.21 1.77 -0.85; Zn -1.07 1.50 -2.46; O 2.59 -1.69 0.11; O -0.96 2.05 2.21; O 0.63 2.39 -2.07; Ga 0.74 2.72 1.67; Zn 3.15 -0.22 1.25", "H's_wavenumbers_cm⁻¹": [1435, 902, 608], "highest_filled_Kohn–Sham_level_with_over_8%_on_H,_where_near_or_over_the_valence_edge_eV": {"HSE06": -2.22, "DD-PBE0": -3.06, "HISS": -3.01, "HSE06, relaxed": -2.26}, "formation_energy_eV": {"r²SCAN": 0.8, "HSE06": 0.64, "DD-PBE0": 0.23, "HISS": 0.18, "HSE06, relaxed": 0.62}, "of_which_the_images'_correction_in_r²SCAN_eV": 0.08, "to_add_for_a_free_energy_eV": {"for its H, against 0.05 bar of H₂": {"100 °C": 0.3}}}, {"charge": "−1", "searched_as": "a hydroxyl beside two trapped electrons", "starting_structures": "88, of which 48 gave electrons to the conduction band, 6 went to another place or bonding and 2 trapped their charge elsewhere in the film", "hydrogen_is": "a hydroxyl", "hydrogen": [{"nearest_O_Å": 1.015, "next_O_Å": 1.5, "between_those_O_Å": 2.48, "nearest_O's_metals": "Zn at 1.94 Å (4 O), In at 2.06 Å (3 O)", "Bader_charge_e": 0.62}], "trapped_electrons": {"of_the_highest_filled_level": "In with 3 O has 15% (and gains 0.62 e), In with 3 O has 14% (and gains 0.53 e)", "closest_of_those_metals": "In–In at 2.66 Å, against 3.44 in the perfect film"}, "from_the_chosen_site_Å": 3.26, "film's_change": {"furthest_move": "O by 1.88 Å", "move_over_0.5_Å": "3 O, 3 Zn and 1 In", "bonds_broken": "3 In–O and 1 Zn–O", "bonds_made": "4 Zn–O"}, "atoms_within_3.5_Å_xyz": "H 0.00 0.00 0.00; O 0.06 0.34 0.95; O -0.53 -0.30 -1.36; Zn -2.18 0.11 -0.30; Zn -0.82 -1.12 1.87; In 1.76 1.50 0.92; Zn 1.15 -1.02 -2.26; Zn -0.54 1.45 -2.41; O -0.58 -2.69 0.81; O -2.64 0.00 1.58; O 2.20 1.93 -1.06; O -2.37 1.67 -1.52; Zn -1.64 -1.53 -2.53", "H's_wavenumbers_cm⁻¹": [2694, 1314, 974], "trapped_electrons'_Kohn–Sham_level_eV": {"r²SCAN": -0.71, "HSE06": -1.48, "DD-PBE0": -2.32, "HISS": -2.08, "HSE06, relaxed": -1.51}, "formation_energy_eV": {"r²SCAN": 0.83, "HSE06": 0.48, "DD-PBE0": 0.07, "HISS": 0.11, "HSE06, relaxed": 0.46}, "of_which_the_images'_correction_in_r²SCAN_eV": 0.08, "relaxed_at_+1,_in_r²SCAN_at_the_lower_cutoff": {"over_the_form_given_at_+1_eV": 0.28, "film's_furthest_atom_from_its_first_place_Å": 0.64}}], "level_(+1/−1)_from_the_conduction_edge_eV": {"r²SCAN": 0.89, "HSE06": 0.65, "DD-PBE0": 0.25, "HISS": 0.31, "HSE06, relaxed": 0.63}, "that_level_with_each_form_at_−1_eV": {"searched as H⁻ on metal": {"r²SCAN": 0.89, "HSE06": 0.73, "DD-PBE0": 0.33, "HISS": 0.34, "HSE06, relaxed": 0.71}, "searched as a hydroxyl beside two trapped electrons": {"r²SCAN": 0.9, "HSE06": 0.65, "DD-PBE0": 0.25, "HISS": 0.31, "HSE06, relaxed": 0.63}}, "stable_charge_at_the_conduction_edge,_before_any_hop": {"r²SCAN": "+1", "HSE06": "+1", "DD-PBE0": "+1", "HISS": "+1", "HSE06, relaxed": "+1"}, "those_methods_agree_on_it": true, "notes": ["In the second form at −1, the film doesn't go back once the defect is undone, but in r²SCAN stays 0.18 eV over where it began.", "The second search at −1 passed over 1 of its lowest minima, as undoing such a one left the glass itself lower."], "note_on_the_runs": "A run of rough relaxations has up to four, with the time of all and the steps of the longest.", "run_times": ["rough r²SCAN relaxations of a search, in our DFT code, 31 runs (156 to 157 atoms): 39 to 456 s each on 8 vCPUs (AMD EPYC, Intel Xeon).", "relaxations with a learned potential, and not DFT, 2 runs (157 atoms): 6 s each on one shared H100.", "r²SCAN relaxation and single point, in our DFT code, 5 runs (156 to 157 atoms): 148 to 215 s each on 8 vCPUs (AMD EPYC).", "single points in HSE06, DD-PBE0, HISS, with the search for lower states, in our DFT code, 3 runs (156 to 157 atoms): 35 to 49 s each on one H200.", "HSE06 relaxation and single point, in our DFT code, 3 runs (156 to 157 atoms): 18 to 26 s each on one H200.", "r²SCAN force constants by finite differences, in our DFT code, 3 runs (157 atoms): 213 to 378 s each on 8 vCPUs (AMD EPYC).", "the molecule H₂ in each method, in our DFT code (2 atoms): 51 s on one H200.", "rough r²SCAN relaxations of a search, in our DFT code, 25 runs (156 to 157 atoms): 163 to 1,030 s each on 4 vCPUs (AMD EPYC, Intel Xeon).", "single points in HSE06, DD-PBE0, HISS, with the search for lower states, in our DFT code (157 atoms): 48 s on one H100.", "HSE06 relaxation and single point, in our DFT code (157 atoms): 23 s on one H100.", "rough r²SCAN relaxations of a search, in our DFT code (156 atoms): 9 s on one H200.", "r²SCAN relaxation and single point, in our DFT code (156 atoms): 16 s on one H200.", "single points in r²SCAN, HSE06, DD-PBE0, HISS, with the search for lower states, in our DFT code (156 atoms): 97 s on one H200.", "single points in HSE06, with the search for lower states, in our DFT code (156 atoms): 31 s on one H200."]}